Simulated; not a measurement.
{"film": "amorphous In–Ga–Zn oxide (In:Ga:Zn = 1:2:1)", "defect": "one added H", "method": "Plane-wave PAW DFT in VASP 6.6.1, with the potentials In_d, Ga_d_GW, Zn, O and H, at 450 eV, in a periodic amorphous cell of about 72 metal atoms, made self-consistent at the one k-point (¼, ¼, ¼). Each run begins with a rough one in PBEsol, which in a charged cell gives a BRMIX warning, as it starts from neutral atoms. Every run is a single point at a structure that r²SCAN relaxed in our DFT code, in a cell that a learned potential had quenched. A defect's structure is a minimum from a search about one site. It needn't be the lowest there, nor its charge the stable one. The cell has one defect for about 100 O, and a uniform background cancels any charge. Its O are matched to the perfect film's by the least movement, which also names any vacant site, and a distance from the defect is from the nearest of that site and its H. r²SCAN and LAK are meta-GGAs, and HSE06 is a screened hybrid. A shift is a core electron's binding energy, as XPS sees it, less its element's mean in the perfect cell. An initial-state shift has no hole, and is that of the depth of r²SCAN's 1s level, for the metals too. A shift with the hole comes from the cost in total energy of taking an electron from one atom's O 1s, In 3d, Ga 2p or Zn 2p shell and out of the cell, while the valence electrons relax, without spin, and the atoms and the other core electrons are held. That cost less the 1s level's depth is set against its mean over eight O, or two atoms of that metal, drawn at random from the perfect cell, and the difference is added to the initial-state shift. A defect's cell is aligned with the perfect one on the levels of the half of the atoms that lie furthest from the defect. The atoms described are any hydroxyl's O, the nearest metal to any H on metal and, where electrons are trapped, the nearby metal or pair of metals whose spheres gain most s electrons in r²SCAN. Beside an H, those must also match the metals that hold the electrons in our DFT code. If that leaves no O or no metal, the most changed one is added, which is that within 4 Å whose 1s level the defect moves most, up or down. In, Ga and Zn count as bonded to O within 2.65, 2.35 and 2.5 Å, and to H within 2.45, 2.2 and 2.25, and H to O within 1.3.", "film's_making": "The film is modelled by 8 cubic, periodic and stoichiometric cells of 171 atoms, with no surface and no hydrogen of their own. A learned potential cooled each from a melt, at 10 K/ps from 1,900 to 700 K, at no pressure. r²SCAN relaxed the cells to zero pressure, though a cube keeps a shear stress of about 1 GPa, and aged them: it put a vacancy (neutral, and +2) or a proton at each O, or a hydride beside each metal atom, relaxed, undid that and relaxed again, and kept any form that was over 0.04 eV lower with no O–O or metal–metal bond. A wider search can still find lower ones. A sputtered or ALD film isn't made so, and its structure may differ.", "known_errors": "An initial-state shift can have the wrong sign beside a defect: in our first 450 or so defects, r²SCAN's hole added 0.4 to 1.0 eV at a hydroxyl, and took 0.3 to 1.0 eV from a metal with trapped electrons, 0.2 ± 0.1 from a hydride's metal and 0.1 ± 0.2 from an O beside a vacancy. Beside a charged defect that was alone, with no free carriers, the shifts would be roughly 0.2 eV higher for each positive charge and lower for each negative one, which can be 100% of them, and that isn't added. The few drawn atoms leave the zero of the shifts with a hole unsure by about 0.04 eV, or 8% of a shift of 0.5 eV. In five defects' cells, a cutoff of 600 eV or four k-points moved r²SCAN's shifts by at most 0.01 eV, or 2% of their mean size. Between gases, such shifts were within about 5% of those of PySCF with all electrons, though each metal had only two or three gases. No larger cell was tried, and no second code has repeated a film.", "lab_check": "Against hydroxyls' measured O 1s shifts in eight crystalline hydroxides and oxyhydroxides, r²SCAN's were 14% (0.16 eV) off on average, mostly too small, which passes our bar of 25%. LAK's and HSE06's were 12% off. In amorphous InGaZnO₄, ZnGa₂O₄ and ZnAl₂O₄, seven separations of O 1s from a metal's line, less the same in that metal's own oxide, were 92% (0.23 eV) off in r²SCAN, which misses that bar, though the sources themselves scatter by 0.1 to 0.3 eV. The shifts of metal–metal bonds in GaSe and InSe had the right sign and were 33% too small, but are too few for a test. No shift at a vacancy or a hydride was checked.", "series": "XPS shifts: added H atoms in amorphous In–Ga–Zn oxide (In:Ga:Zn = 1:2:1)", "cell": {"name": "cell 6, site 138", "atoms_with_no_defect": "In18 Ga36 Zn18 O99", "side_Å": 13.02, "film's_density_g/cm³": 5.66}, "charge": "+1", "hydrogen_is": "a hydroxyl", "atoms_within_4_Å_of_the_defect_or_described_below,_by_their_numbers_in_this_cell,_xyz_in_Å": "H 171: 0.00 0.00 0.00; O 116: 0.82 -0.55 0.22; O 73: -1.13 0.60 -0.92; Ga 34: 0.55 -2.08 -0.82; Ga 44: 1.48 -0.72 1.99; In 4: 0.22 0.94 -2.52; O 89: 1.87 1.48 -1.29; O 137: 0.34 2.58 0.96; O 135: 0.04 -1.30 -2.46; Ga 24: 1.97 1.99 0.46; O 159: -1.08 -2.64 -0.22; O 158: 0.13 0.24 2.93; In 16: -1.32 2.65 -0.44; In 12: -2.18 -1.13 -1.79; Ga 51: -0.54 1.91 2.45; O 138: -2.14 1.91 1.43; O 120: 2.58 0.86 1.76; Ga 26: -3.03 0.34 1.18; Zn 66: -1.28 -2.49 1.74; O 125: 0.59 -2.41 2.26; O 136: -2.55 -1.11 2.17; O 111: -3.58 -0.53 -0.36; O 122: 2.13 -2.87 -0.97; O 91: -0.94 2.93 -2.54", "atoms": [{"line": "O 1s of atom 116", "is": "a hydroxyl's O", "neighbours_(and_how_many_O_each_metal_has)": "Ga at 1.87 Å (4 O), Ga at 1.89 Å (5 O); H at 1.016 Å", "from_the_defect_Å": 1.02, "in_the_perfect_film": "Ga at 1.82 Å (4 O), Ga at 1.84 Å (5 O), Ga at 2.08 Å (5 O)", "moved_from_there_Å": 0.39, "initial-state_shift_in_r²SCAN_eV": 0.52, "of_which_the_change_from_the_perfect_film_eV": 1.22, "shift_with_the_hole_eV": {"r²SCAN": 1.28, "LAK": 1.39, "HSE06": 1.3}}, {"line": "Ga 2p of atom 44", "is": "the most changed metal within 4 Å", "neighbours": "O at 1.89, 1.90, 1.92, 1.93 and 1.94 Å; nearest metal Ga at 3.03 Å", "from_the_defect_Å": 2.58, "in_the_perfect_film": "O at 1.84, 1.92, 1.93, 1.93 and 1.94 Å; nearest metal Ga at 2.86 Å", "moved_from_there_Å": 0.07, "initial-state_shift_in_r²SCAN_eV": 0.01, "of_which_the_change_from_the_perfect_film_eV": 0.51, "shift_with_the_hole_eV": {"r²SCAN": 0.02, "LAK": 0.06, "HSE06": 0.02}}], "other_atoms_within_4_Å": {"columns": "the atom (and its neighbours), its distance from the defect in Å, its initial-state shift in r²SCAN, and the change in that from the perfect film, in eV", "rows": ["O 73 (In3) 1.58 -0.33 0.59", "Ga 34 (4 O) 2.30 0.18 0.41", "In 4 (6 O) 2.70 0.01 0.32", "O 89 (InGa2) 2.71 0.10 0.26", "O 137 (InGa2) 2.78 -0.05 0.34", "O 135 (In2Ga2) 2.78 0.56 0.21", "Ga 24 (4 O, was 5 O) 2.84 -0.02 0.33", "O 159 (In2GaZn) 2.87 0.01 0.19", "O 158 (InGa2) 2.94 0.19 0.27", "In 16 (5 O) 3.00 -0.10 0.22", "In 12 (6 O) 3.04 -0.40 0.26", "Ga 51 (4 O) 3.15 -0.11 0.19", "O 138 (InGa2) 3.21 0.17 0.19", "O 120 (Ga3) 3.24 0.27 0.52", "Ga 26 (4 O) 3.27 0.02 0.07", "Zn 66 (4 O) 3.30 -0.14 0.06", "O 125 (Ga2Zn) 3.36 -0.03 0.10", "O 136 (GaZn2) 3.53 -0.15 0.09", "O 111 (InGa2) 3.63 -0.06 0.10", "O 122 (Ga2Zn) 3.71 0.20 0.28", "O 91 (In3Zn) 3.99 -0.22 0.20"]}, "initial-state_shifts_in_r²SCAN_of_the_cell's_98_O_other_than_a_hydroxyl's": {"mean_change_from_the_perfect_film_of_the_13_within_4_Å_eV": 0.26, "greatest_eV": {"here": 1.21, "at_the_same_sites_in_the_perfect_film": 1.08}, "number_over_+0.8_eV": {"here": 3, "at_the_same_sites_in_the_perfect_film": 3}}, "rough_addition_to_the_shifts_beside_the_defect_if_it_were_alone,_with_no_background_or_free_carriers,_as_a_point_charge_in_the_film's_calculated_static_permittivity_eV": 0.21, "mean_seconds_for_one_hole_on_16_vCPUs,_with_the_last_two_starting_from_r²SCAN's_orbitals": {"the start in PBEsol": 265, "r²SCAN": 429, "LAK": 419, "HSE06": 2508}, "run_times": ["r²SCAN ground state, with core levels and field gradients, in VASP, 2 runs (171 to 172 atoms): 990 to 1,251 s each on 16 vCPUs (AMD EPYC).", "single points with a core hole in r²SCAN, then LAK, then HSE06, in VASP, 2 runs (172 atoms): 3,582 to 3,665 s each on 16 vCPUs (Intel Xeon).", "LAK ground state, with core levels and field gradients, in VASP (172 atoms): 1,027 s on 16 vCPUs (AMD EPYC).", "HSE06 ground state, with core levels and field gradients, in VASP (172 atoms): 3,817 s on 16 vCPUs (AMD EPYC)."]}